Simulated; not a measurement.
{"formula": "Ge2SeS", "space_group": "P2_1/m", "property": "point defect", "of": {"defect": "As on Ge's site", "site": ["Ge", "2e", 0.1103, 0.25, 0.3669]}, "method": {"name": "r²SCAN+rVV10 supercell at one k-point, searched from several starting structures in PBEsol, corrected for its size, and set against HSE06's band edges", "program": "VASP 6.6.1, with our DFT code for the band edges and the permittivity, and pydefect 0.10.1 for the correction", "known_error": "Twenty donors' levels were 0.15 eV from measured ones on average, but the seven deeper than 0.1 eV were 0.4 off and the worst 1.4; formation energies were 0.5 eV off for Schottky and Frenkel pairs, nearly all in halides, and a like calculation of neutral oxygen vacancies was 0.8 eV off."}, "notes": ["Charges from +1 to −1 were calculated, in a supercell of 48 atoms whose images lie 9.7 Å apart. There, at one mean-value k-point, away from Γ, VASP relaxed eleven defect structures with PBEsol, and then, with r²SCAN+rVV10, the best at each charge that the defect held. A relaxation stops, often at its first step in the second functional, once it is predicted to gain under 4 meV more in the first or 8 meV in the second, and that gain is counted. One that runs out of steps may have up to 50 meV left. The size correction (after Kumagai and Oba) uses a static permittivity of 17 to 22 by axis. Of two sites it is on the one that is lowest at a charge of +1, by 0.00 eV in PBEsol. Its other charges were started only there, and on another site its levels may differ.", "Only the nearest neighbours are listed, so longer bonds may be left out.", "The remaining notes are on the crystal's structure and ground state.", "The gap in r²SCAN+rVV10 is typically 20 to 30% too narrow, by our tests."], "caution": "Some of these results are doubtful; see the notes after them.", "structure": {"cell": {"a": 4.499, "b": 3.708, "c": 10.725, "beta": 90.54}, "sites": [["Ge", "2e", 0.1103, 0.25, 0.3669], ["Ge", "2e", 0.3631, 0.25, 0.8847], ["Se", "2e", 0.5082, 0.25, 0.6536], ["S", "2e", 0.9856, 0.25, 0.1462]], "relaxed_in": "r²SCAN+rVV10", "starting_structure": "an ordered model of a disordered alloy, made by putting other elements into a structure from the Materials Project or the Crystallography Open Database and relaxing it with the learned potential PET-OMat"}, "values": {"host_band_gap_eV": 1.54, "stable_charges": [1, -1], "further_charges_may_be_stable": true, "transition_levels": [{"charges": "+1/-1", "above_valence_band_eV": 0.96, "below_conduction_band_eV": 0.58}], "formation_energy_with_fermi_level_at_valence_band_top_eV": {"+1": 0.3, "-1": 2.22}, "formation_energy_with_fermi_level_in_mid_gap_eV": 1.07, "growth_for_these_energies": {"favours_the_defect": "most", "chemical_potentials_from_elements_at_0_K_eV": {"As": -0.16, "Ge": 0.0}, "in_equilibrium_with": ["the phases into which the crystal would decompose, in its place", "solid GeS₂ from the Materials Project", "solid GeSe from Alexandria", "solid GeAsS (structure by analogy)"]}}, "ground_state": {"method": "r²SCAN+rVV10", "program": "our DFT code", "energy_above_hull_meV_per_atom": 30, "magnetic_order": "none"}, "repeats": [{"of": "the study of a defect", "report": ["With r²SCAN+rVV10, our DFT code recomputed the charge states that are stable or nearly so, on VASP's structures, with its own PAW files and elemental energies. The conditions of growth, the permittivity and HSE06's shift of the band edges weren't recomputed. Our DFT code's orbitals weren't examined, so VASP's runs decide which states count, and which of them move with a band edge. VASP's values are in brackets. Counting from the valence-band top, it has (+1/−1) at 0.98 eV (0.96 eV). The defect's formation energy in mid-gap is 1.09 eV (1.07 eV), and its emission peaks at 0.44 eV (0.45 eV). The band is 0.42 eV wide (0.41 eV) at 300 K, but that keeps the phonons' energy from VASP's forces. The light is that of the transition that was picked from VASP's levels, and its relaxation is 0.59 eV (0.58 eV).", "The light's figures are only for information in both codes.", "The repeat doesn't remove any doubt that the notes give."], "run_times": {"this_calculation": ["Our DFT code, r²SCAN+rVV10 single point, 5 runs (48 atoms, 1 k-point): from 17 s (charged cell) to 34 s (spin-polarised) on 4 vCPUs (AMD EPYC), summing to 1.9 min.", "pydefect, finite-size charge corrections, 3 runs: 3 s each on 4 vCPUs (AMD EPYC), summing to 9 s.", "Our DFT code, r²SCAN+rVV10 single point with band energies, 3 runs (8 atoms, 120 k-points): from 8 s (bands at 16 k-points) to 14 s (bands at 26 k-points) on 4 vCPUs (AMD EPYC), summing to 31 s.", "Together these used 10 vCPU-minutes."]}}], "notes_on_the_results": {"notes": ["Aligned by the mean electrostatic potential, HSE06's valence-band top lies 0.16 eV below r²SCAN+rVV10's, and its conduction-band bottom 0.19 eV above r²SCAN+rVV10's, whose gap is 1.20 eV with the supercell's settings. Unless it is said below, a deep level stays put while those edges move, so its depth changes by that edge's shift.", "The level (+1/−1) takes more than one electron at once, but there the charge 0 lies 0.07 eV higher with its electron self-trapped (and its self-interaction taken out), so near that a negative U isn't shown.", "At a charge of +1, it has 1 S at 2.28 Å and 2 Se at 2.42 Å, where Ge had 1 S at 2.43 Å and 2 Se at 2.54 Å. At a charge of −1, it has 1 S at 2.33 Å, 1 Se at 2.42 Å and 1 Ge at 2.59 Å, where Ge had 1 S at 2.43 Å and 2 Se at 2.54 Å, and lies 1.3 Å off the site.", "These energies put the crystal 30 meV per atom above its competing phases of other formulas, so it is taken as level with them, which narrows the chemical potentials' range or fixes them.", "The following capture's numbers are only for information, and aren't settled, since one of its two states is never stable. At a charge of 0 the defect can capture a hole from the valence-band top, which frees 1.03 eV. The atoms then move, by 4.8 amu^½ Å in mass-weighted distance, and give 0.58 eV to phonons, so the emission peaks at 0.45 eV. Of that relaxation, 0.04 eV is the correction for the cell's size, mostly for the ions' polarisation beyond it. The motion and its forces are only those within the cell. By the forces that set off that motion, the phonons' mean energy is 16 meV, and so the Huang–Rhys factor is 35. That makes the band 0.23 eV wide at half its height in the cold, and 0.41 eV at 300 K. The two states' parabolas cross 0.09 eV up, which is the classical barrier to capture without light. Any error in HSE06's gap passes into these energies. This capture is at the level (+1/0), 1.03 eV above the valence-band top and 0.52 eV below the conduction-band bottom. That isn't among the levels above, since the state at a charge of 0 misses being stable by 0.07 eV where it comes nearest. In that state the electron traps itself. 37% of its orbital is on one As, with 18% on one Se and 10% on one Ge, up to 5.8 Å away. The As's bond to S, of 2.28 Å, shortens by 0.02 Å, and its 2 bonds to Se, of 2.42 Å, lengthen by between 0.01 and 0.44 Å. The As moves 0.29 Å relative to those neighbours.", "With the Fermi level at the valence-band top, the formation energy is 1.33 eV at a charge of 0. By these runs that charge is never stable."]}, "run_times": {"this_property": ["Our DFT code, r²SCAN single point, 2 runs (8 atoms): 7 s (60 k-points) and 12 s (200 k-points) on 4 vCPUs (AMD EPYC).", "Our DFT code, r²SCAN single point with band energies, 3 runs (8 atoms): from 6 s (60 k-points, bands at 24 k-points) to 16 s (60 k-points, bands at 110 k-points) on 4 vCPUs (AMD EPYC), summing to 33 s.", "Our DFT code, HSE06 single point with band energies (8 atoms, 96 k-points, bands at 4 k-points): 1.8 min on 16 vCPUs (AMD EPYC).", "Our DFT code, r²SCAN DFPT Γ-point phonons, permittivity and Born charges with their ground state (8 atoms, 120 k-points, 360-point k-mesh for the density and further k-points of its own for the field's response): 2.0 min on 16 vCPUs (AMD EPYC).", "pydefect, finite-size charge corrections, 16 runs: 2 to 4 s each on 4 vCPUs, summing to 39 s.", "Its runs, timed or not, include those on the perfect crystal, and any on an element, but not those behind its hull of competing phases."]}}